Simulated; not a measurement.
{"formula": "Ti5Rh4In", "space_group": "P4/mmm", "property": "orbital make-up of the electronic states", "method": {"name": "r²SCAN, with Löwdin's projections of the states", "program": "our DFT code", "known_error": "In our tests on 61 crystals, our DFT code and VASP agreed within 0.05 eV on a centre and 1 point on a share nine times in ten, but another choice of orbitals often changes a share by 10 to 60% of itself, and typically moves a centre by 0.1 eV, or by 0.3 for an early metal's d and 0.7 for a metal's p."}, "notes": ["Our DFT code projects the states on free atoms' orbitals, made orthogonal by Löwdin's method, and our own script averages over energy, so counts and shares are approximate.", "A shell's centre is the mean energy of the middle 80% of its filled states, over all its element's atoms, and its marks are the means around their 10% and 90% points. Its count includes its share of the bonds, so a formally empty shell has one too.", "Energies are from the Fermi level, and states are counted down to −12 eV, or −17 for Ti 3d, In 5s and In 5p. A shell may have gaps between its marks, so its centre is a mean and needn't be a level. Weight in a distant band can pull a mark far out, and the centre too.", "Densities of states are of both spins, and are converged to about 5%, except beside narrow peaks and in dips. Those at the Fermi level are averaged over about 0.1 eV, so beside a steep edge they take in its tail.", "The rest of the states lies in shells that aren't named, such as most elements' outer s, or in no orbital, as between the atoms. Most metals' empty p shells aren't projected on, so their neighbours' counts and shares take in part of that weight.", "These states are calculated without spin–orbit coupling, which would split In 5p.", "The remaining notes are on the crystal's structure and ground state.", "r²SCAN can give a metal moments that are too large, or that the real one lacks, and can choose the wrong order."], "caution": "The crystal's structure or ground state is in some doubt; see the notes after the results.", "values": {"filled_shells": {"Ti 3d": {"electrons_per_atom": 2.8, "centre_eV": -2.34, "lower_mark_eV": -4.7, "upper_mark_eV": -0.3}, "Rh 4d": {"electrons_per_atom": 8.3, "centre_eV": -3.45, "lower_mark_eV": -4.9, "upper_mark_eV": -1.8}, "In 5s": {"electrons_per_atom": 1.1, "centre_eV": -6.32, "lower_mark_eV": -9.2, "upper_mark_eV": -2.7}, "In 5p": {"electrons_per_atom": 2.5, "centre_eV": -3.22, "lower_mark_eV": -7.3, "upper_mark_eV": -1.0}}, "states_at_the_fermi_level_per_eV_per_atom": 0.79, "mean_states_per_eV_per_atom_in_ranges_from_the_fermi_level": {"−1.5 to 0 eV": 0.61, "−0.3 to 0 eV": 0.73, "0 to 0.3 eV": 0.83, "0 to 1.5 eV": 1.35}, "shares_at_the_fermi_level_percent": {"Ti 3d": 66, "Rh 4d": 21, "In 5p": 2, "the rest": 10}, "states_at_the_fermi_level_per_eV_per_atom_of_its_element": {"Ti 3d": 1.04, "Rh 4d": 0.42, "In 5s": 0.036, "In 5p": 0.16}}, "structure": {"cell": {"a": 2.949, "c": 18.061}, "sites": [["Ti", "1a", 0, 0, 0], ["Ti", "2g", 0, 0, 0.1883], ["Ti", "2g", 0, 0, 0.3757], ["Rh", "2h", 0.5, 0.5, 0.1], ["Rh", "2h", 0.5, 0.5, 0.2767], ["In", "1d", 0.5, 0.5, 0.5]], "relaxed_in": "r²SCAN", "starting_structure": "a calculated one from the Alexandria database"}, "ground_state": {"method": "r²SCAN", "program": "our DFT code", "energy_above_hull_meV_per_atom": 28, "magnetic_order": "antiferromagnetic", "kind_of_order_is_decided_in_this_method": false}, "notes_on_the_results": {"notes": ["Within 1.5 eV of the Fermi level the density of states, per eV and atom and averaged over about 0.1 eV, is highest (1.72) at +0.95 eV. Within 1.5 eV of the Fermi level it is lowest (0.48) at −0.65 eV.", "The remaining notes are on the crystal's structure and ground state.", "The magnetic order is undecided, since the lowest states are too close to rank with confidence."]}, "run_times": {"this_property": ["Our DFT code, r²SCAN single point with density of states (20 atoms, 432 k-points, 1,452-point k-mesh for the density of states, spin-polarised): 2.9 min on 16 vCPUs (AMD EPYC)."]}}